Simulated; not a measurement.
{"formula": "PrSn2", "space_group": "Cmmm", "property": "Bader charges", "method": {"name": "r²SCAN, with Bader's analysis of the density", "program": "our DFT code", "known_error": "In our tests on ten compounds of lanthanides with 4f in the core, our DFT code's charge on the lanthanide was 0.03 to 0.08 e higher than VASP's, and no other element's differed by more."}, "notes": ["Sites are numbered by element in the order of the structure's list, and are given only where an element's atoms differ by 0.05 e or more.", "A Bader charge is not an oxidation state: in a salt it's usually smaller, and in an alloy it also counts how the atoms share the space.", "Our own script averages the atoms' charges, and gives any maximum of the density on a bond between two like atoms of a non-metal or metalloid to those atoms.", "Electrons between the atoms, as in an electride, count as an atom's unless the density has a maximum there.", "The values leave out spin–orbit coupling.", "The remaining notes are on the crystal's structure and ground state.", "Pr is calculated as trivalent, with its 4f electrons held in the core, so their moment and levels are left out. Its PAW file is pslibrary's, regenerated with an added f projector that was set by agreement with VASP.", "The ground state's values with spin–orbit coupling are our DFT code's without it, plus the changes that VASP finds in r²SCAN, since our DFT code can't add it with our PAW files that hold 4f electrons in the core."], "structure": {"cell": {"a": 4.484, "b": 16.769, "c": 4.571}, "sites": [["Pr", "4i", 0, 0.3574, 0], ["Sn", "2a", 0, 0, 0], ["Sn", "2c", 0.5, 0, 0.5], ["Sn", "4j", 0, 0.1912, 0.5]], "relaxed_in": "r²SCAN", "starting_structure": "a calculated one from the Materials Project"}, "values": {"mean_charges_e": {"Pr": 1.35, "Sn": -0.68}, "charges_of_unlike_sites_e": {"Sn1": -0.58, "Sn2": -0.56, "Sn3": -0.79}, "mean_basin_volumes_Å3": {"Pr": 22.6, "Sn": 31.6}}, "ground_state": {"method": "r²SCAN", "program": "our DFT code", "energy_above_hull_meV_per_atom": 0, "magnetic_order_without_4f_moments": "none"}, "run_times": {"this_property": ["Our DFT code, r²SCAN single point with Bader charges (6 atoms, 540 k-points): 22 s on 4 vCPUs (AMD EPYC)."]}}